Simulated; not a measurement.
{"formula": "Ti3FeAl3Ge2", "space_group": "P-62m", "property": "magnetocrystalline anisotropy and orbital moments", "method": {"name": "r²SCAN with spin–orbit coupling, in the projected form, by second variation, summed by tetrahedra", "program": "dft", "known_error": "On 20 ferromagnetic metals in our tests, given their measured structures and orders, it had the measured easy direction for 16 and the anisotropy constant within a factor of two for 10, but another order can reverse its sign. r²SCAN has no unique form for spins that can tilt. On 60 random magnets with small cells, in the DFT code but with smearing, older PAW data and coarser k-meshes, the spin–orbit part in its multicollinear form, which we trust less, differed from the projected form's by a median of 21%, and had the other sign for 6. In the projected form, second variation came within 10% of self-consistent runs for 56 of the 58 of those that had both."}, "notes": ["The anisotropy is for 0 K, and includes the dipolar energy. We haven't tested the orbital moments against measurements.", "The remaining notes are on the crystal's structure and ground state.", "r²SCAN puts the magnetic metals Cr, Fe and Co too low in energy beside many of their compounds, so one that has been made can seem unstable, most of all where that element is among its competing phases.", "r²SCAN can give a metal moments that are too large, or that the real one lacks, and can choose the wrong order."], "structure": {"cell": {"a": 6.474, "c": 3.767}, "sites": [["Ti", "3f", 0.3875, 0, 0], ["Fe", "1a", 0, 0, 0], ["Al", "3g", 0.7603, 0, 0.5], ["Ge", "2d", "1/3", "2/3", 0.5]], "relaxed_in": "r²SCAN", "starting_structure": "a calculated one from the Alexandria database"}, "values": {"anisotropy_constant_MJ_per_m3": -0.058, "anisotropy_energy_meV_per_magnetic_atom": -0.05, "easy_plane_at_right_angles_to": "c", "direction_is_clear_of_the_k_point_error": true, "orbital_moments_μB": {"spins along c": {"Ti": -0.006, "Fe": 0.025}, "spins along a": {"Ti": -0.007, "Fe": 0.033}}}, "ground_state": {"method": "r²SCAN", "program": "dft", "energy_above_hull_meV_per_atom": 79, "magnetic_order": "antiferromagnetic"}, "notes_on_the_results": {"notes": ["In the calculated order, spins are opposed in all of the Fe–Fe pairs at 3.77 Å. The real crystal's pattern can be another.", "Spin–orbit coupling is added to the collinear state by second variation. In r²SCAN the spin moments within atomic spheres are Ti ±0.33, Fe ±1.10 μB. The magnetic atoms are taken to be those of Fe.", "The spins lie in the plane at right angles to c. Along c they cost 0.050 meV per magnetic atom more, so K = −0.058 MJ/m³, to within about 0.004 from the k-points and how they are summed.", "In meV per magnetic atom, the energy along a less that along c is made of −0.060 from spin–orbit coupling in second variation with smearing, +0.006 from removing the smearing and +0.004 from the dipolar fields between the atoms (without a sample's shape). Half the change in each element's spin–orbit energy is Ti −0.007, Fe −0.049, Al −0.001, Ge −0.001. That splits what two elements cause together equally between them, and would add up to the first part if second order were exact.", "Orbital moments are means over a site's atoms, projected on orthogonalised (Löwdin) atomic orbitals, in second variation, and positive where parallel to the atom's spin.", "The dipolar part is summed over the spin density of the run without spin–orbit coupling. It leaves out each atom's field on itself, taking an atom to be all the points that lie nearest to it.", "In its projected form, r²SCAN sees the spin density only along the direction that is being tested, so a tilt of the spins away from that direction has no exchange field.", "The finest k-mesh has 1,440 points. The directions' energies are summed on it by tetrahedra, which have no smearing but converge more slowly with the k-mesh. The density, the spin and orbital moments and the elements' shares have a Gaussian smearing of 0.1 eV. The PAW data and the cutoff, of 561 eV, are the defaults of the DFT code."]}, "run_times": {"this_property": ["r²SCAN single point (18 atoms, 180 k-points, spin-polarised): 90 s on 4 vCPUs (Intel Xeon).", "NumPy and SciPy, dipolar sum over the spin density: 16 s on 4 vCPUs (Intel Xeon).", "r²SCAN single point with force-theorem magnetic anisotropy, continued from the converged state (18 atoms, 180 k-points, 1,440-point k-mesh for the non-self-consistent bands, spin-polarised): 13 min on 4 vCPUs (Intel Xeon).", "Together these used 60 vCPU-minutes."]}}